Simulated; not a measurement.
{"material": "amorphous Si₀.₅Y₀.₅O₁.₀₇N₀.₄₆ on GaN", "family": "amorphous insulators on GaN and silicon carbide", "design": {"channel": "GaN", "host": "Si", "guest": "Y", "share": 0.5, "nitrogen": 0.3}, "what": "one periodic stack of amorphous Si₀.₅Y₀.₅O₁.₀₇N₀.₄₆ and GaN(0001), with two interfaces", "formula": "Ga120Y23H18N143O55Si23", "method": "Quenched from the melt with the learned potential PET-MAD, and partly relaxed in r²SCAN with the channel's inner planes held. The barriers use this stack's line-up, HSE06 edges for the channel, and dielectric-dependent PBE0 edges for the vibrating glass. The channel is two mirrored halves, whose backs are capped with hydrogen and face each other across a gap.", "check_against_measurements": {"summary": "Barriers for holes were compared with 18 photoemission values from three groups, mostly of simple oxides on GaN. A change of insulator within one group's values was 0.63 eV off, against 1.03 eV for predicting no change, but among the metal oxides alone it was hardly better than predicting no change. Barriers for electrons failed the same check (1.6 eV off, no better than no change), and oxynitrides, the interface's own dipole and the other properties are unchecked.", "properties": {"barrier for holes": {"bar": "missed, with an error in a change of 0.63 eV, where 0.5 was allowed and predicting no change gives 1.03", "least_change_taken_as_resolved": "0.65 eV"}}, "failed": {"barrier for electrons": "an error in a change of 1.63 eV, against a bar of 0.50 and 1.60 for predicting no change"}}, "known_limit": "Against 12 measured cases on GaN and SiC, ten of this method's conduction edges were within about 0.8 eV, as often high as low. MgO's was about 3 eV too low, and that of an oxide of Al and Ti 1.5 eV too high. So a change in the barrier for electrons between insulators was no better than predicting none.", "caveats": ["By our own rule, a cell is partly crystallised if its cations' strongest Bragg peak is over half a perfect crystal's. Glassy ones have 0.15 to 0.4 of it, and some lie between.", "The hybrid's gaps of these glasses can miss those of real films by about 2 eV either way. Silica's is 9.9 eV against a measured 8.9 (Afanas'ev and Stesmans, 2000), and MgO's barriers on GaN are 2.3 eV for holes and 0.1 for electrons, against a measured 1.2 and 2.8 (Supardan and colleagues, 2019)."], "against_photoemission": "This very pair wasn't compared. In the check's SiO₂ on GaN, the barrier for holes is within 0.1 eV of the median of 2 series of measurements (whose values span 1.2 eV). Nitrogen moves the valence edge, and this design may miss by another amount.", "quench_ps": 13.8, "partly_crystallised": false, "strongest_bragg_peak_of_the_cations": 0.249, "barriers_ev": {"electrons": 2.384, "holes": -0.235}, "r2scan_gap_at_one_k_point_ev": 1.465, "largest_force_left_ev_angstrom": 0.122, "structure_from_learned_potential": {"lattice_angstrom": [[9.567, 5.524, 0.0], [-9.567, 5.524, 0.0], [0.0, 0.0, 46.999]], "sites_fractional": [["Ga", 0.0046, 0.4999, 0.5956], ["Ga", 0.1679, 0.8341, 0.5974], ["Ga", 1.0, 0.9983, 0.597], ["Ga", 0.1626, 0.3274, 0.5912], ["Ga", 0.3376, 0.6751, 0.5951], ["Ga", 0.3359, 0.1677, 0.5884], ["Ga", 0.4922, 0.5098, 0.6032], ["Ga", 0.6722, 0.8329, 0.5987], ["Ga", 0.5045, 0.0042, 0.5968], ["Ga", 0.6699, 0.3377, 0.6018], ["Ga", 0.836, 0.6677, 0.6007], ["Ga", 0.8344, 0.1668, 0.5951], ["N", 0.1694, 0.6714, 0.5827], ["N", 0.3339, 0.9993, 0.5823], ["N", 0.1659, 0.1607, 0.581], ["N", 0.3293, 0.5024, 0.5833], ["N", 0.5083, 0.8366, 0.5834], ["N", 0.5007, 0.3406, 0.586], ["N", 0.6651, 0.6631, 0.5854], ["N", 0.8337, 0.9983, 0.5829], ["N", 0.6689, 0.1723, 0.5838], ["N", 0.835, 0.5018, 0.5848], ["N", 0.0027, 0.8339, 0.5839], ["N", 0.9976, 0.332, 0.5809], ["Ga", 0.1668, 0.6672, 0.5413], ["Ga", 0.3331, 0.9975, 0.5406], ["Ga", 0.1647, 0.1646, 0.5396], ["Ga", 0.3349, 0.5015, 0.5416], ["Ga", 0.5024, 0.834, 0.5417], ["Ga", 0.5038, 0.338, 0.5423], ["Ga", 0.6668, 0.666, 0.5433], ["Ga", 0.8326, 0.9989, 0.5416], ["Ga", 0.667, 0.1683, 0.5422], ["Ga", 0.833, 0.5007, 0.5429], ["Ga", 0.9998, 0.8325, 0.5423], ["Ga", 0.9984, 0.3334, 0.5403], ["N", 0.0, 0.5, 0.5281], ["N", 0.1667, 0.8333, 0.5281], ["N", 0.0, 0.0, 0.5281], ["N", 0.1667, 0.3333, 0.5281], ["N", 0.3333, 0.6667, 0.5281], ["N", 0.3333, 0.1667, 0.5281], ["N", 0.5, 0.5, 0.5281], ["N", 0.6667, 0.8333, 0.5281], ["N", 0.5, 0.0, 0.5281], ["N", 0.6667, 0.3333, 0.5281], ["N", 0.8333, 0.6667, 0.5281], ["N", 0.8333, 0.1667, 0.5281], ["Ga", 0.0, 0.5, 0.4865], ["Ga", 0.1667, 0.8333, 0.4865], ["Ga", 0.0, 0.0, 0.4865], ["Ga", 0.1667, 0.3333, 0.4865], ["Ga", 0.3333, 0.6667, 0.4865], ["Ga", 0.3333, 0.1667, 0.4865], ["Ga", 0.5, 0.5, 0.4865], ["Ga", 0.6667, 0.8333, 0.4865], ["Ga", 0.5, 0.0, 0.4865], ["Ga", 0.6667, 0.3333, 0.4865], ["Ga", 0.8333, 0.6667, 0.4865], ["Ga", 0.8333, 0.1667, 0.4865], ["N", 0.1667, 0.6667, 0.4728], ["N", 0.3333, 1.0, 0.4728], ["N", 0.1667, 0.1667, 0.4728], ["N", 0.3333, 0.5, 0.4728], ["N", 0.5, 0.8333, 0.4728], ["N", 0.5, 0.3333, 0.4728], ["N", 0.6667, 0.6667, 0.4728], ["N", 0.8333, 1.0, 0.4728], ["N", 0.6667, 0.1667, 0.4728], ["N", 0.8333, 0.5, 0.4728], ["N", 0.0, 0.8333, 0.4728], ["N", 1.0, 0.3333, 0.4728], ["Ga", 0.1667, 0.6667, 0.4312], ["Ga", 0.3333, 1.0, 0.4312], ["Ga", 0.1667, 0.1667, 0.4312], ["Ga", 0.3333, 0.5, 0.4312], ["Ga", 0.5, 0.8333, 0.4312], ["Ga", 0.5, 0.3333, 0.4312], ["Ga", 0.6667, 0.6667, 0.4312], ["Ga", 0.8333, 1.0, 0.4312], ["Ga", 0.6667, 0.1667, 0.4312], ["Ga", 0.8333, 0.5, 0.4312], ["Ga", 0.0, 0.8333, 0.4312], ["Ga", 1.0, 0.3333, 0.4312], ["N", 0.0, 0.5, 0.4176], ["N", 0.1667, 0.8333, 0.4176], ["N", 0.0, 0.0, 0.4176], ["N", 0.1667, 0.3333, 0.4176], ["N", 0.3333, 0.6667, 0.4176], ["N", 0.3333, 0.1667, 0.4176], ["N", 0.5, 0.5, 0.4176], ["N", 0.6667, 0.8333, 0.4176], ["N", 0.5, 0.0, 0.4176], ["N", 0.6667, 0.3333, 0.4176], ["N", 0.8333, 0.6667, 0.4176], ["N", 0.8333, 0.1667, 0.4176], ["Ga", 0.0, 0.5, 0.3759], ["Ga", 0.1667, 0.8333, 0.3759], ["Ga", 0.0, 0.0, 0.3759], ["Ga", 0.1667, 0.3333, 0.3759], ["Ga", 0.3333, 0.6667, 0.3759], ["Ga", 0.3333, 0.1667, 0.3759], ["Ga", 0.5, 0.5, 0.3759], ["Ga", 0.6667, 0.8333, 0.3759], ["Ga", 0.5, 0.0, 0.3759], ["Ga", 0.6667, 0.3333, 0.3759], ["Ga", 0.8333, 0.6667, 0.3759], ["Ga", 0.8333, 0.1667, 0.3759], ["N", 0.1667, 0.6667, 0.3623], ["N", 0.3333, 1.0, 0.3623], ["N", 0.1667, 0.1667, 0.3623], ["N", 0.3333, 0.5, 0.3623], ["N", 0.5, 0.8333, 0.3623], ["N", 0.5, 0.3333, 0.3623], ["N", 0.6667, 0.6667, 0.3623], ["N", 0.8333, 1.0, 0.3623], ["N", 0.6667, 0.1667, 0.3623], ["N", 0.8333, 0.5, 0.3623], ["N", 0.0, 0.8333, 0.3623], ["N", 1.0, 0.3333, 0.3623], ["H", 0.3333, 1.0, 0.3406], ["H", 0.1667, 0.1667, 0.3406], ["H", 0.3333, 0.5, 0.3406], ["H", 0.5, 0.8333, 0.3406], ["H", 0.6667, 0.6667, 0.3406], ["H", 0.6667, 0.1667, 0.3406], ["H", 0.8333, 0.5, 0.3406], ["H", 0.0, 0.8333, 0.3406], ["H", 1.0, 0.3333, 0.3406], ["Ga", 0.0026, 0.5027, 0.9986], ["Ga", 0.1695, 0.8381, 0.0041], ["Ga", 0.0028, 0.9999, 0.999], ["Ga", 0.1656, 0.3268, 0.002], ["Ga", 0.3366, 0.6704, 0.0063], ["Ga", 0.3361, 0.1675, 0.0004], ["Ga", 0.4998, 0.4976, 0.9968], ["Ga", 0.6638, 0.8322, 0.0], ["Ga", 0.5041, 0.0066, 0.001], ["Ga", 0.6705, 0.3362, 0.9988], ["Ga", 0.8297, 0.6734, 0.9995], ["Ga", 0.8329, 0.1669, 0.9981], ["N", 0.1674, 0.667, 0.0139], ["N", 0.3359, 0.004, 0.0157], ["N", 0.1678, 0.1631, 0.0149], ["N", 0.3337, 0.4997, 0.0122], ["N", 0.5004, 0.8372, 0.0151], ["N", 0.5018, 0.3352, 0.0127], ["N", 0.6599, 0.6634, 0.0135], ["N", 0.8343, 0.9999, 0.0123], ["N", 0.6722, 0.1725, 0.0141], ["N", 0.8374, 0.5075, 0.0121], ["N", 0.9989, 0.8331, 0.014], ["N", 0.001, 0.3346, 0.0126], ["Ga", 0.1653, 0.6659, 0.0562], ["Ga", 0.3347, 0.0016, 0.0563], ["Ga", 0.1668, 0.1649, 0.0558], ["Ga", 0.3344, 0.4987, 0.0555], ["Ga", 0.5017, 0.8355, 0.0564], ["Ga", 0.5006, 0.3336, 0.0546], ["Ga", 0.6654, 0.6657, 0.0549], ["Ga", 0.8339, 0.0006, 0.0544], ["Ga", 0.668, 0.1681, 0.0552], ["Ga", 0.8336, 0.5012, 0.0544], ["Ga", 0.9987, 0.8334, 0.0555], ["Ga", 0.9991, 0.333, 0.0548], ["N", 0.0, 0.5, 0.0689], ["N", 0.1667, 0.8333, 0.0689], ["N", 0.0, 0.0, 0.0689], ["N", 0.1667, 0.3333, 0.0689], ["N", 0.3333, 0.6667, 0.0689], ["N", 0.3333, 0.1667, 0.0689], ["N", 0.5, 0.5, 0.0689], ["N", 0.6667, 0.8333, 0.0689], ["N", 0.5, 0.0, 0.0689], ["N", 0.6667, 0.3333, 0.0689], ["N", 0.8333, 0.6667, 0.0689], ["N", 0.8333, 0.1667, 0.0689], ["Ga", 0.0, 0.5, 0.1105], ["Ga", 0.1667, 0.8333, 0.1105], ["Ga", 0.0, 0.0, 0.1105], ["Ga", 0.1667, 0.3333, 0.1105], ["Ga", 0.3333, 0.6667, 0.1105], ["Ga", 0.3333, 0.1667, 0.1105], ["Ga", 0.5, 0.5, 0.1105], ["Ga", 0.6667, 0.8333, 0.1105], ["Ga", 0.5, 0.0, 0.1105], ["Ga", 0.6667, 0.3333, 0.1105], ["Ga", 0.8333, 0.6667, 0.1105], ["Ga", 0.8333, 0.1667, 0.1105], ["N", 0.1667, 0.6667, 0.1241], ["N", 0.3333, 1.0, 0.1241], ["N", 0.1667, 0.1667, 0.1241], ["N", 0.3333, 0.5, 0.1241], ["N", 0.5, 0.8333, 0.1241], ["N", 0.5, 0.3333, 0.1241], ["N", 0.6667, 0.6667, 0.1241], ["N", 0.8333, 1.0, 0.1241], ["N", 0.6667, 0.1667, 0.1241], ["N", 0.8333, 0.5, 0.1241], ["N", 0.0, 0.8333, 0.1241], ["N", 1.0, 0.3333, 0.1241], ["Ga", 0.1667, 0.6667, 0.1658], ["Ga", 0.3333, 1.0, 0.1658], ["Ga", 0.1667, 0.1667, 0.1658], ["Ga", 0.3333, 0.5, 0.1658], ["Ga", 0.5, 0.8333, 0.1658], ["Ga", 0.5, 0.3333, 0.1658], ["Ga", 0.6667, 0.6667, 0.1658], ["Ga", 0.8333, 1.0, 0.1658], ["Ga", 0.6667, 0.1667, 0.1658], ["Ga", 0.8333, 0.5, 0.1658], ["Ga", 0.0, 0.8333, 0.1658], ["Ga", 1.0, 0.3333, 0.1658], ["N", 0.0, 0.5, 0.1794], ["N", 0.1667, 0.8333, 0.1794], ["N", 0.0, 0.0, 0.1794], ["N", 0.1667, 0.3333, 0.1794], ["N", 0.3333, 0.6667, 0.1794], ["N", 0.3333, 0.1667, 0.1794], ["N", 0.5, 0.5, 0.1794], ["N", 0.6667, 0.8333, 0.1794], ["N", 0.5, 0.0, 0.1794], ["N", 0.6667, 0.3333, 0.1794], ["N", 0.8333, 0.6667, 0.1794], ["N", 0.8333, 0.1667, 0.1794], ["Ga", 0.0, 0.5, 0.221], ["Ga", 0.1667, 0.8333, 0.221], ["Ga", 0.0, 0.0, 0.221], ["Ga", 0.1667, 0.3333, 0.221], ["Ga", 0.3333, 0.6667, 0.221], ["Ga", 0.3333, 0.1667, 0.221], ["Ga", 0.5, 0.5, 0.221], ["Ga", 0.6667, 0.8333, 0.221], ["Ga", 0.5, 0.0, 0.221], ["Ga", 0.6667, 0.3333, 0.221], ["Ga", 0.8333, 0.6667, 0.221], ["Ga", 0.8333, 0.1667, 0.221], ["N", 0.1667, 0.6667, 0.2347], ["N", 0.3333, 1.0, 0.2347], ["N", 0.1667, 0.1667, 0.2347], ["N", 0.3333, 0.5, 0.2347], ["N", 0.5, 0.8333, 0.2347], ["N", 0.5, 0.3333, 0.2347], ["N", 0.6667, 0.6667, 0.2347], ["N", 0.8333, 1.0, 0.2347], ["N", 0.6667, 0.1667, 0.2347], ["N", 0.8333, 0.5, 0.2347], ["N", 0.0, 0.8333, 0.2347], ["N", 1.0, 0.3333, 0.2347], ["H", 0.3333, 1.0, 0.2564], ["H", 0.1667, 0.1667, 0.2564], ["H", 0.3333, 0.5, 0.2564], ["H", 0.5, 0.8333, 0.2564], ["H", 0.6667, 0.6667, 0.2564], ["H", 0.6667, 0.1667, 0.2564], ["H", 0.8333, 0.5, 0.2564], ["H", 0.0, 0.8333, 0.2564], ["H", 1.0, 0.3333, 0.2564], ["O", 0.6837, 0.551, 0.9103], ["O", 0.8208, 0.4459, 0.775], ["O", 0.2845, 0.5436, 0.6966], ["Si", 0.3487, 0.0086, 0.8867], ["O", 0.3487, 0.354, 0.8602], ["Y", 0.1365, 0.9586, 0.6691], ["O", 0.1774, 0.2863, 0.9637], ["O", 0.036, 0.4969, 0.6338], ["O", 0.2064, 0.8484, 0.6381], ["O", 0.5497, 0.1541, 0.804], ["Si", 0.1548, 0.5465, 0.7152], ["N", 0.1171, 0.0892, 0.8576], ["N", 0.3251, 0.1476, 0.9576], ["O", 0.9917, 0.3067, 0.9066], ["O", 0.8323, 0.1441, 0.7243], ["Si", 0.6665, 0.0254, 0.7166], ["O", 0.1019, 0.1239, 0.7401], ["O", 0.1297, 0.2793, 0.6291], ["O", 0.0217, 0.5154, 0.959], ["N", 0.2041, 0.9008, 0.869], ["O", 0.408, 0.4661, 0.7474], ["O", 0.7631, 0.1005, 0.787], ["N", 0.6692, 0.3396, 0.6418], ["Si", 0.4082, 0.0045, 0.805], ["O", 0.822, 0.1707, 0.959], ["O", 0.1978, 0.8592, 0.965], ["O", 0.6763, 0.9567, 0.6868], ["Y", 0.1865, 0.4136, 0.9272], ["Si", 0.9946, 0.1603, 0.6476], ["Y", 0.6947, 0.6678, 0.8255], ["Si", 0.1622, 0.9741, 0.842], ["Y", 0.8883, 0.5147, 0.6609], ["N", 0.489, 0.9931, 0.6357], ["Y", 0.9556, 0.8975, 0.7321], ["O", 0.0364, 0.3423, 0.7998], ["Si", 0.9072, 0.8633, 0.9408], ["O", 0.6534, 0.2244, 0.9091], ["O", 0.9306, 0.5552, 0.901], ["Y", 0.7833, 0.2932, 0.806], ["Y", 0.122, 0.7028, 0.9303], ["O", 0.225, 0.6877, 0.8894], ["Y", 0.4218, 0.6724, 0.7546], ["O", 0.3146, 0.942, 0.9192], ["O", 0.4859, 0.4007, 0.7022], ["Y", 0.1322, 0.7254, 0.7849], ["Y", 0.852, 0.3504, 0.9329], ["Si", 0.3407, 0.9986, 0.9523], ["Si", 0.8411, 0.6374, 0.8981], ["Si", 0.6863, 0.9387, 0.7733], ["O", 0.3424, 0.7039, 0.6358], ["Y", 0.2124, 0.4772, 0.6524], ["N", 0.2871, 0.6211, 0.797], ["O", 0.5777, 0.1035, 0.7073], ["O", 0.853, 0.6866, 0.8655], ["Si", 0.1479, 0.489, 0.8151], ["O", 0.5138, 0.8114, 0.9079], ["N", 0.1584, 0.893, 0.7126], ["Si", 0.4423, 0.7365, 0.8157], ["N", 0.2245, 0.6927, 0.7385], ["N", 0.8696, 0.7016, 0.6403], ["O", 0.072, 0.8372, 0.8212], ["Si", 0.6558, 0.1489, 0.8789], ["O", 0.2777, 0.174, 0.6751], ["O", 0.4889, 0.4843, 0.9571], ["Si", 0.8132, 0.5798, 0.7633], ["N", 0.031, 0.0043, 0.9581], ["O", 0.2905, 0.6464, 0.9381], ["N", 0.3921, 0.1809, 0.8874], ["Si", 0.3557, 0.6866, 0.905], ["Si", 0.0883, 0.7211, 0.7214], ["Si", 0.947, 0.276, 0.703], ["O", 0.325, 0.9375, 0.7753], ["O", 0.5731, 0.6707, 0.7155], ["Y", 0.9529, 0.1023, 0.8901], ["O", 0.8521, 0.1574, 0.635], ["Y", 0.6695, 0.1468, 0.6613], ["O", 0.0461, 0.5592, 0.8208], ["O", 0.6877, 0.3628, 0.9601], ["N", 0.0523, 0.5958, 0.6964], ["Y", 0.6456, 0.9951, 0.9349], ["O", 0.3134, 0.0627, 0.823], ["N", 0.5785, 0.92, 0.7443], ["O", 0.3737, 0.8339, 0.6824], ["O", 0.8496, 0.3203, 0.6856], ["O", 0.4937, 0.0231, 0.8739], ["N", 0.1788, 0.2042, 0.912], ["Y", 0.5886, 0.6719, 0.9303], ["O", 0.6991, 0.821, 0.6397], ["Y", 0.503, 0.2669, 0.8416], ["N", 0.4935, 0.0223, 0.9621], ["Y", 0.5256, 0.7341, 0.6744], ["O", 0.6255, 0.4591, 0.8259], ["Si", 0.5457, 0.5186, 0.7268], ["O", 0.8974, 0.8636, 0.6854], ["N", 0.4413, 0.5099, 0.6421], ["Si", 0.2537, 0.2034, 0.8796], ["Y", 0.2387, 0.2924, 0.7122], ["O", 0.7952, 0.673, 0.7873], ["N", 0.9726, 0.7006, 0.7481], ["O", 0.8324, 0.9478, 0.7618], ["O", 0.8163, 0.9052, 0.9195], ["Si", 0.3532, 0.5092, 0.8603], ["Si", 0.1761, 0.1524, 0.9466], ["O", 0.1962, 0.4623, 0.8464], ["Y", 0.9768, 0.1939, 0.7635], ["N", 0.365, 0.5414, 0.8962], ["Si", 0.3526, 0.8512, 0.6488], ["N", 0.9841, 0.002, 0.6381], ["O", 0.8112, 0.7361, 0.9627], ["Y", 0.4771, 0.3432, 0.6591], ["O", 0.6172, 0.8234, 0.9627], ["N", 0.4761, 0.6482, 0.8417], ["O", 0.9561, 0.7772, 0.9184], ["N", 0.583, 0.7926, 0.793], ["N", 0.0686, 0.3781, 0.7284], ["O", 0.688, 0.5328, 0.7394], ["Si", 0.8497, 0.8365, 0.6514], ["O", 0.7049, 0.2577, 0.8526], ["Y", 0.3755, 0.941, 0.7269], ["Y", 0.5284, 0.3275, 0.9303], ["Y", 0.0609, 0.6809, 0.8585], ["O", 0.416, 0.8758, 0.8213], ["O", 0.7456, 0.0747, 0.8861], ["N", 0.0417, 0.2344, 0.6803]]}, "structure_after_r2scan": {"lattice_angstrom": [[9.567, 5.524, 0.0], [-9.567, 5.524, 0.0], [0.0, 0.0, 46.999]], "sites_fractional": [["Ga", 0.0039, 0.4994, 0.596], ["Ga", 0.1682, 0.8338, 0.5975], ["Ga", 0.9998, 0.9976, 0.5974], ["Ga", 0.1624, 0.3273, 0.5919], ["Ga", 0.3374, 0.674, 0.5954], ["Ga", 0.3359, 0.1672, 0.5887], ["Ga", 0.4917, 0.509, 0.6034], ["Ga", 0.6719, 0.8318, 0.5991], ["Ga", 0.5048, 0.0031, 0.597], ["Ga", 0.6703, 0.3371, 0.6022], ["Ga", 0.8359, 0.6671, 0.6009], ["Ga", 0.8344, 0.1656, 0.5955], ["N", 0.1694, 0.6709, 0.5829], ["N", 0.3342, 0.9989, 0.5824], ["N", 0.1657, 0.1608, 0.5814], ["N", 0.3284, 0.5016, 0.5834], ["N", 0.5081, 0.8352, 0.5834], ["N", 0.5009, 0.3398, 0.5859], ["N", 0.6652, 0.6629, 0.5854], ["N", 0.8335, 0.9975, 0.5831], ["N", 0.6695, 0.1714, 0.5839], ["N", 0.8354, 0.5017, 0.5848], ["N", 0.0033, 0.8341, 0.5839], ["N", 0.9972, 0.3313, 0.5812], ["Ga", 0.1668, 0.6672, 0.5416], ["Ga", 0.3331, 0.9975, 0.5408], ["Ga", 0.1647, 0.1647, 0.5401], ["Ga", 0.3347, 0.5015, 0.5419], ["Ga", 0.5025, 0.8339, 0.542], ["Ga", 0.5038, 0.3381, 0.5427], ["Ga", 0.6667, 0.6662, 0.5436], ["Ga", 0.8324, 0.9988, 0.5419], ["Ga", 0.6673, 0.1684, 0.5425], ["Ga", 0.8331, 0.5008, 0.5432], ["Ga", 0.9998, 0.8326, 0.5425], ["Ga", 0.9984, 0.3333, 0.5406], ["N", 0.0, 0.5, 0.5281], ["N", 0.1667, 0.8333, 0.5281], ["N", 0.0, 0.0, 0.5281], ["N", 0.1667, 0.3333, 0.5281], ["N", 0.3333, 0.6667, 0.5281], ["N", 0.3333, 0.1667, 0.5281], ["N", 0.5, 0.5, 0.5281], ["N", 0.6667, 0.8333, 0.5281], ["N", 0.5, 0.0, 0.5281], ["N", 0.6667, 0.3333, 0.5281], ["N", 0.8333, 0.6667, 0.5281], ["N", 0.8333, 0.1667, 0.5281], ["Ga", 0.0, 0.5, 0.4865], ["Ga", 0.1667, 0.8333, 0.4865], ["Ga", 0.0, 0.0, 0.4865], ["Ga", 0.1667, 0.3333, 0.4865], ["Ga", 0.3333, 0.6667, 0.4865], ["Ga", 0.3333, 0.1667, 0.4865], ["Ga", 0.5, 0.5, 0.4865], ["Ga", 0.6667, 0.8333, 0.4865], ["Ga", 0.5, 0.0, 0.4865], ["Ga", 0.6667, 0.3333, 0.4865], ["Ga", 0.8333, 0.6667, 0.4865], ["Ga", 0.8333, 0.1667, 0.4865], ["N", 0.1667, 0.6667, 0.4728], ["N", 0.3333, 1.0, 0.4728], ["N", 0.1667, 0.1667, 0.4728], ["N", 0.3333, 0.5, 0.4728], ["N", 0.5, 0.8333, 0.4728], ["N", 0.5, 0.3333, 0.4728], ["N", 0.6667, 0.6667, 0.4728], ["N", 0.8333, 1.0, 0.4728], ["N", 0.6667, 0.1667, 0.4728], ["N", 0.8333, 0.5, 0.4728], ["N", 0.0, 0.8333, 0.4728], ["N", 1.0, 0.3333, 0.4728], ["Ga", 0.1667, 0.6667, 0.4312], ["Ga", 0.3333, 1.0, 0.4312], ["Ga", 0.1667, 0.1667, 0.4312], ["Ga", 0.3333, 0.5, 0.4312], ["Ga", 0.5, 0.8333, 0.4312], ["Ga", 0.5, 0.3333, 0.4312], ["Ga", 0.6667, 0.6667, 0.4312], ["Ga", 0.8333, 1.0, 0.4312], ["Ga", 0.6667, 0.1667, 0.4312], ["Ga", 0.8333, 0.5, 0.4312], ["Ga", 0.0, 0.8333, 0.4312], ["Ga", 1.0, 0.3333, 0.4312], ["N", 0.0, 0.5, 0.4176], ["N", 0.1667, 0.8333, 0.4176], ["N", 0.0, 0.0, 0.4176], ["N", 0.1667, 0.3333, 0.4176], ["N", 0.3333, 0.6667, 0.4176], ["N", 0.3333, 0.1667, 0.4176], ["N", 0.5, 0.5, 0.4176], ["N", 0.6667, 0.8333, 0.4176], ["N", 0.5, 0.0, 0.4176], ["N", 0.6667, 0.3333, 0.4176], ["N", 0.8333, 0.6667, 0.4176], ["N", 0.8333, 0.1667, 0.4176], ["Ga", 0.0, 0.5, 0.3759], ["Ga", 0.1667, 0.8333, 0.3759], ["Ga", 0.0, 0.0, 0.3759], ["Ga", 0.1667, 0.3333, 0.3759], ["Ga", 0.3333, 0.6667, 0.3759], ["Ga", 0.3333, 0.1667, 0.3759], ["Ga", 0.5, 0.5, 0.3759], ["Ga", 0.6667, 0.8333, 0.3759], ["Ga", 0.5, 0.0, 0.3759], ["Ga", 0.6667, 0.3333, 0.3759], ["Ga", 0.8333, 0.6667, 0.3759], ["Ga", 0.8333, 0.1667, 0.3759], ["N", 0.1667, 0.6667, 0.3623], ["N", 0.3333, 1.0, 0.3623], ["N", 0.1667, 0.1667, 0.3623], ["N", 0.3333, 0.5, 0.3623], ["N", 0.5, 0.8333, 0.3623], ["N", 0.5, 0.3333, 0.3623], ["N", 0.6667, 0.6667, 0.3623], ["N", 0.8333, 1.0, 0.3623], ["N", 0.6667, 0.1667, 0.3623], ["N", 0.8333, 0.5, 0.3623], ["N", 0.0, 0.8333, 0.3623], ["N", 1.0, 0.3333, 0.3623], ["H", 0.3333, 1.0, 0.3406], ["H", 0.1667, 0.1667, 0.3406], ["H", 0.3333, 0.5, 0.3406], ["H", 0.5, 0.8333, 0.3406], ["H", 0.6667, 0.6667, 0.3406], ["H", 0.6667, 0.1667, 0.3406], ["H", 0.8333, 0.5, 0.3406], ["H", 0.0, 0.8333, 0.3406], ["H", 1.0, 0.3333, 0.3406], ["Ga", 0.002, 0.5017, 0.9983], ["Ga", 0.1689, 0.8373, 0.0039], ["Ga", 0.0024, 0.9994, 0.9988], ["Ga", 0.1651, 0.326, 0.0018], ["Ga", 0.3367, 0.6707, 0.0051], ["Ga", 0.3352, 0.1662, 0.9999], ["Ga", 0.4991, 0.4965, 0.9967], ["Ga", 0.6634, 0.8315, 0.9998], ["Ga", 0.5036, 0.0061, 0.0008], ["Ga", 0.6696, 0.3355, 0.9984], ["Ga", 0.8291, 0.6729, 0.9994], ["Ga", 0.8317, 0.1659, 0.9979], ["N", 0.1672, 0.6663, 0.0138], ["N", 0.3351, 0.0035, 0.0157], ["N", 0.1677, 0.1625, 0.0147], ["N", 0.3331, 0.4996, 0.0122], ["N", 0.5001, 0.8367, 0.015], ["N", 0.5008, 0.3339, 0.0126], ["N", 0.6594, 0.6626, 0.0135], ["N", 0.8342, 0.9994, 0.0123], ["N", 0.6718, 0.1724, 0.0141], ["N", 0.837, 0.5069, 0.012], ["N", 0.9985, 0.8327, 0.014], ["N", 0.0006, 0.3338, 0.0125], ["Ga", 0.1655, 0.6658, 0.0559], ["Ga", 0.3346, 0.0018, 0.0561], ["Ga", 0.1668, 0.1648, 0.0556], ["Ga", 0.3343, 0.499, 0.0551], ["Ga", 0.5013, 0.8353, 0.0561], ["Ga", 0.5004, 0.3334, 0.0544], ["Ga", 0.6653, 0.6657, 0.0547], ["Ga", 0.8338, 0.0006, 0.0542], ["Ga", 0.668, 0.1682, 0.0549], ["Ga", 0.8334, 0.5011, 0.0541], ["Ga", 0.9986, 0.8334, 0.0553], ["Ga", 0.9989, 0.3328, 0.0545], ["N", 0.0, 0.5, 0.0689], ["N", 0.1667, 0.8333, 0.0689], ["N", 0.0, 0.0, 0.0689], ["N", 0.1667, 0.3333, 0.0689], ["N", 0.3333, 0.6667, 0.0689], ["N", 0.3333, 0.1667, 0.0689], ["N", 0.5, 0.5, 0.0689], ["N", 0.6667, 0.8333, 0.0689], ["N", 0.5, 0.0, 0.0689], ["N", 0.6667, 0.3333, 0.0689], ["N", 0.8333, 0.6667, 0.0689], ["N", 0.8333, 0.1667, 0.0689], ["Ga", 0.0, 0.5, 0.1105], ["Ga", 0.1667, 0.8333, 0.1105], ["Ga", 0.0, 0.0, 0.1105], ["Ga", 0.1667, 0.3333, 0.1105], ["Ga", 0.3333, 0.6667, 0.1105], ["Ga", 0.3333, 0.1667, 0.1105], ["Ga", 0.5, 0.5, 0.1105], ["Ga", 0.6667, 0.8333, 0.1105], ["Ga", 0.5, 0.0, 0.1105], ["Ga", 0.6667, 0.3333, 0.1105], ["Ga", 0.8333, 0.6667, 0.1105], ["Ga", 0.8333, 0.1667, 0.1105], ["N", 0.1667, 0.6667, 0.1241], ["N", 0.3333, 1.0, 0.1241], ["N", 0.1667, 0.1667, 0.1241], ["N", 0.3333, 0.5, 0.1241], ["N", 0.5, 0.8333, 0.1241], ["N", 0.5, 0.3333, 0.1241], ["N", 0.6667, 0.6667, 0.1241], ["N", 0.8333, 1.0, 0.1241], ["N", 0.6667, 0.1667, 0.1241], ["N", 0.8333, 0.5, 0.1241], ["N", 0.0, 0.8333, 0.1241], ["N", 1.0, 0.3333, 0.1241], ["Ga", 0.1667, 0.6667, 0.1658], ["Ga", 0.3333, 1.0, 0.1658], ["Ga", 0.1667, 0.1667, 0.1658], ["Ga", 0.3333, 0.5, 0.1658], ["Ga", 0.5, 0.8333, 0.1658], ["Ga", 0.5, 0.3333, 0.1658], ["Ga", 0.6667, 0.6667, 0.1658], ["Ga", 0.8333, 1.0, 0.1658], ["Ga", 0.6667, 0.1667, 0.1658], ["Ga", 0.8333, 0.5, 0.1658], ["Ga", 0.0, 0.8333, 0.1658], ["Ga", 1.0, 0.3333, 0.1658], ["N", 0.0, 0.5, 0.1794], ["N", 0.1667, 0.8333, 0.1794], ["N", 0.0, 0.0, 0.1794], ["N", 0.1667, 0.3333, 0.1794], ["N", 0.3333, 0.6667, 0.1794], ["N", 0.3333, 0.1667, 0.1794], ["N", 0.5, 0.5, 0.1794], ["N", 0.6667, 0.8333, 0.1794], ["N", 0.5, 0.0, 0.1794], ["N", 0.6667, 0.3333, 0.1794], ["N", 0.8333, 0.6667, 0.1794], ["N", 0.8333, 0.1667, 0.1794], ["Ga", 0.0, 0.5, 0.221], ["Ga", 0.1667, 0.8333, 0.221], ["Ga", 0.0, 0.0, 0.221], ["Ga", 0.1667, 0.3333, 0.221], ["Ga", 0.3333, 0.6667, 0.221], ["Ga", 0.3333, 0.1667, 0.221], ["Ga", 0.5, 0.5, 0.221], ["Ga", 0.6667, 0.8333, 0.221], ["Ga", 0.5, 0.0, 0.221], ["Ga", 0.6667, 0.3333, 0.221], ["Ga", 0.8333, 0.6667, 0.221], ["Ga", 0.8333, 0.1667, 0.221], ["N", 0.1667, 0.6667, 0.2347], ["N", 0.3333, 1.0, 0.2347], ["N", 0.1667, 0.1667, 0.2347], ["N", 0.3333, 0.5, 0.2347], ["N", 0.5, 0.8333, 0.2347], ["N", 0.5, 0.3333, 0.2347], ["N", 0.6667, 0.6667, 0.2347], ["N", 0.8333, 1.0, 0.2347], ["N", 0.6667, 0.1667, 0.2347], ["N", 0.8333, 0.5, 0.2347], ["N", 0.0, 0.8333, 0.2347], ["N", 1.0, 0.3333, 0.2347], ["H", 0.3333, 1.0, 0.2564], ["H", 0.1667, 0.1667, 0.2564], ["H", 0.3333, 0.5, 0.2564], ["H", 0.5, 0.8333, 0.2564], ["H", 0.6667, 0.6667, 0.2564], ["H", 0.6667, 0.1667, 0.2564], ["H", 0.8333, 0.5, 0.2564], ["H", 0.0, 0.8333, 0.2564], ["H", 1.0, 0.3333, 0.2564], ["O", 0.6835, 0.5499, 0.9105], ["O", 0.8185, 0.4432, 0.7751], ["O", 0.2845, 0.5404, 0.6968], ["Si", 0.3459, 0.005, 0.8865], ["O", 0.346, 0.3505, 0.86], ["Y", 0.136, 0.9552, 0.6699], ["O", 0.175, 0.2844, 0.9636], ["O", 0.0337, 0.4962, 0.6341], ["O", 0.2082, 0.8495, 0.6379], ["O", 0.5468, 0.1498, 0.8044], ["Si", 0.1555, 0.5443, 0.7156], ["N", 0.1143, 0.0848, 0.8578], ["N", 0.3225, 0.1448, 0.9575], ["O", 0.9866, 0.3022, 0.9068], ["O", 0.831, 0.1421, 0.7249], ["Si", 0.6656, 0.0235, 0.7171], ["O", 0.1002, 0.1207, 0.7402], ["O", 0.1281, 0.2797, 0.6297], ["O", 0.0204, 0.5118, 0.9589], ["N", 0.2013, 0.8967, 0.8691], ["O", 0.4082, 0.4641, 0.7477], ["O", 0.7618, 0.0986, 0.7874], ["N", 0.6687, 0.3376, 0.642], ["Si", 0.4047, 0.0003, 0.8053], ["O", 0.8183, 0.169, 0.9591], ["O", 0.1954, 0.8561, 0.965], ["O", 0.6758, 0.9545, 0.6873], ["Y", 0.1812, 0.4107, 0.9272], ["Si", 0.9936, 0.1588, 0.6481], ["Y", 0.6941, 0.6658, 0.8251], ["Si", 0.159, 0.9696, 0.8422], ["Y", 0.8873, 0.5138, 0.6619], ["N", 0.4918, 0.9909, 0.6358], ["Y", 0.9529, 0.8936, 0.7327], ["O", 0.0345, 0.3384, 0.8004], ["Si", 0.906, 0.8609, 0.9407], ["O", 0.6497, 0.2192, 0.9093], ["O", 0.929, 0.5524, 0.9013], ["Y", 0.7809, 0.2912, 0.8061], ["Y", 0.1216, 0.7008, 0.9299], ["O", 0.2229, 0.6827, 0.8897], ["Y", 0.4214, 0.6704, 0.7551], ["O", 0.3118, 0.9389, 0.9192], ["O", 0.4829, 0.3976, 0.7023], ["Y", 0.1296, 0.722, 0.7849], ["Y", 0.8483, 0.3486, 0.9324], ["Si", 0.3382, 0.9956, 0.9521], ["Si", 0.8407, 0.6355, 0.898], ["Si", 0.6848, 0.9369, 0.7737], ["O", 0.3414, 0.7022, 0.6358], ["Y", 0.2099, 0.4776, 0.6532], ["N", 0.2858, 0.617, 0.7972], ["O", 0.5772, 0.1017, 0.7076], ["O", 0.8527, 0.6854, 0.8656], ["Si", 0.1465, 0.4862, 0.8153], ["O", 0.5122, 0.8075, 0.908], ["N", 0.1576, 0.8898, 0.7128], ["Si", 0.4399, 0.7329, 0.816], ["N", 0.2248, 0.6908, 0.7385], ["N", 0.8702, 0.7009, 0.6403], ["O", 0.0688, 0.8323, 0.8215], ["Si", 0.6522, 0.1447, 0.8788], ["O", 0.2759, 0.1714, 0.675], ["O", 0.4889, 0.4825, 0.9572], ["Si", 0.8117, 0.5766, 0.7629], ["N", 0.029, 0.0028, 0.958], ["O", 0.2908, 0.6443, 0.9384], ["N", 0.3889, 0.1771, 0.8874], ["Si", 0.3544, 0.6824, 0.9051], ["Si", 0.0888, 0.7178, 0.7215], ["Si", 0.9458, 0.2733, 0.7037], ["O", 0.3222, 0.9345, 0.7756], ["O", 0.5734, 0.668, 0.7155], ["Y", 0.9505, 0.1003, 0.8896], ["O", 0.8509, 0.1558, 0.6353], ["Y", 0.6689, 0.1462, 0.6619], ["O", 0.0445, 0.5563, 0.8205], ["O", 0.6839, 0.3597, 0.9599], ["N", 0.0541, 0.5935, 0.6962], ["Y", 0.6423, 0.9932, 0.9345], ["O", 0.3101, 0.0586, 0.8232], ["N", 0.5772, 0.9178, 0.7446], ["O", 0.3735, 0.8331, 0.6824], ["O", 0.8495, 0.3184, 0.6861], ["O", 0.4908, 0.0182, 0.8741], ["N", 0.1769, 0.2032, 0.9119], ["Y", 0.5875, 0.67, 0.9303], ["O", 0.699, 0.8195, 0.6399], ["Y", 0.5003, 0.2655, 0.8409], ["N", 0.4907, 0.0184, 0.9621], ["Y", 0.5254, 0.7338, 0.675], ["O", 0.6293, 0.4576, 0.8262], ["Si", 0.5445, 0.5156, 0.7269], ["O", 0.8959, 0.861, 0.6855], ["N", 0.4386, 0.5066, 0.642], ["Si", 0.2512, 0.2005, 0.8794], ["Y", 0.2369, 0.2897, 0.7127], ["O", 0.7916, 0.6704, 0.7864], ["N", 0.9713, 0.6962, 0.7479], ["O", 0.8306, 0.9453, 0.7622], ["O", 0.8149, 0.9014, 0.9193], ["Si", 0.3512, 0.5059, 0.8603], ["Si", 0.174, 0.1509, 0.9464], ["O", 0.1939, 0.4607, 0.8469], ["Y", 0.9759, 0.1898, 0.7643], ["N", 0.3626, 0.5367, 0.8964], ["Si", 0.3536, 0.8503, 0.6488], ["N", 0.9843, 0.0013, 0.6383], ["O", 0.8098, 0.7346, 0.9628], ["Y", 0.4755, 0.3406, 0.6594], ["O", 0.6163, 0.8228, 0.9627], ["N", 0.474, 0.6439, 0.8418], ["O", 0.955, 0.7743, 0.9186], ["N", 0.5816, 0.7915, 0.7936], ["N", 0.0682, 0.376, 0.7288], ["O", 0.6867, 0.5278, 0.739], ["Si", 0.8504, 0.8357, 0.6515], ["O", 0.7022, 0.2546, 0.8529], ["Y", 0.375, 0.9412, 0.7273], ["Y", 0.5253, 0.3251, 0.9296], ["Y", 0.06, 0.677, 0.8582], ["O", 0.4114, 0.871, 0.8216], ["O", 0.7426, 0.0709, 0.886], ["N", 0.0389, 0.2304, 0.6808]]}, "definitions": "The barrier for holes is the channel's valence edge less the insulator's, and that for electrons is the insulator's conduction edge less the channel's. By our own rule, the glass's valence edge passes over one filled level for every 20 anions, which in oxides usually puts it 0.2 to 0.7 eV under the highest, and with nitrogen can put it further. Its conduction edge passes over up to as many empty levels that are spread over fewer than ten atoms.", "run_times": ["r²SCAN and HSE06 on the channel's crystal (4 atoms): 11 s on 16 vCPUs (Intel Xeon).", "melt, quench and vibrations of the glass with PET-MAD, 6 runs (111 atoms): 2,288 to 2,747 s each on 4 vCPUs (AMD EPYC).", "r²SCAN relaxation of the glass in the DFT code, 6 runs (111 atoms): 110 to 552 s each on 16 vCPUs (AMD EPYC, Intel Xeon).", "levels of the glass in the DFT code, once with HSE06 and twice with dielectric-dependent PBE0, 6 runs (111 atoms): 171 to 619 s each on 16 vCPUs (AMD EPYC, Intel Xeon).", "melt and quench of the insulator on the channel with PET-MAD, 10 runs (292 atoms): 843 to 2,122 s each on 16 vCPUs (AMD EPYC, Intel Xeon).", "r²SCAN relaxation of the stack in the DFT code, 10 runs (382 atoms): 373 to 959 s each on 16 vCPUs (AMD EPYC, Intel Xeon)."]}